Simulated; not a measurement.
{"formula": "HfS2", "space_group": "R-3m", "property": "vacancy", "of": {"defect": "Hf vacancy", "charge": 0}, "method": {"name": "r²SCAN+rVV10 supercell, relaxed in a fixed cell", "program": "dft", "known_error": "In 25 pure metals the vacancy's energy was 0.3 eV from the measured one on average and up to 1.1 eV off, and five vacancies other than O's in compounds with a gap were 0.2 to 1.1 eV too low; no alloy or metallic compound was checked, and of magnetic compounds only two oxides, whose O vacancies were 0.3 and 0.9 eV too high."}, "notes": ["Those differ slightly, which adds to the error of any difference between the runs, and can by itself fail a check.", "It is in a supercell of 75 atoms that repeats every 12.1 Å.", "In the compound the chemical potential of Hf is at most its element's, and wherever it is lower, the vacancy costs less by as much.", "Only the neutral defect was calculated, though in a crystal with a gap a charged one may cost less.", "The values leave out spin–orbit coupling.", "The remaining notes are on the crystal's structure and ground state.", "The gap in r²SCAN+rVV10 is typically 20 to 30% too narrow, by our tests."], "caution": "Some of these results are doubtful; see the notes after them.", "structure": {"cell": {"a": 3.633, "c": 18.021}, "sites": [["Hf", "3a", 0, 0, 0], ["S", "6c", 0, 0, 0.2536]], "relaxed_in": "r²SCAN+rVV10", "starting_structure": "a calculated one from the Alexandria database"}, "values": {"formation_energy_with_its_atom_put_in_its_element_eV": 8.35, "element_as": "hcp Hf (space group P6_3/mmc)", "change_of_net_moment_muB": 0.0}, "ground_state": {"method": "r²SCAN+rVV10", "program": "dft", "energy_above_hull_meV_per_atom": 7, "magnetic_order": "none"}, "notes_on_the_results": {"notes": ["With no atom moved, it would take 10.76 eV in a run without spin, and perhaps far less with spin.", "Relaxing moves the nearest atoms: 6 S by between 1.65 Å inwards and 0.10 Å outwards. The distances that shorten by 0.4 Å or more, to under 3.6 Å, are 2 S–S from 3.56 to 2.12 Å, 2 S–S from 3.63 to 3.18 Å and 1 S–S from 5.08 to 3.36 Å.", "The crystal's gap in r²SCAN+rVV10 is 1.26 eV, and the vacancy leaves no level deep in it, and no free electrons or holes.", "A learned potential (PET-OMat) gave DFT its first guess. It also pushed the atoms around this vacancy to look for other minima, and the lowest that it reached in that way led DFT to the form that counts. Such a search can miss a still lower one. Four further starting structures for DFT had a new bond or two between the vacancy's anions. Those gave no clearly lower form. Also relaxed: the same site from a starting structure with bonded anions, 0.09 eV higher (its largest move is S's 0.74 Å and its shortest new contact is S–S at 2.13 Å); the same site from a starting structure with bonded anions, 0.55 eV higher (its largest move is S's 0.91 Å and its shortest new contact is S–S at 2.13 Å); the same site from a starting structure with bonded anions, 0.83 eV higher (its largest move is S's 0.78 Å and its shortest new contact is S–S at 2.11 Å); the same site from a starting structure with bonded anions, 1.56 eV higher; the same site from the undistorted crystal, 1.63 eV higher.", "The remaining notes are on the crystal's structure and ground state.", "The crystal lies 7 meV per atom above another structure of this formula, in space group P-3m1."]}, "run_times": {"this_property": ["The learned potential PET-OMat, relaxations of a supercell with a vacancy (74 atoms, 1 defect position): 36 s on 16 vCPUs (Intel Xeon).", "r²SCAN+rVV10 relaxation in a fixed cell, 9 runs (4 k-points): from 29 s (74 atoms, 6 steps) to 2.3 min (74 atoms, 11 steps) on 16 vCPUs (AMD EPYC), summing to 8.7 min.", "r²SCAN+rVV10 single point, 15 runs (74 atoms): from 19 s (4 k-points) to 1.9 min (3×3×3 k-mesh) on 16 vCPUs (AMD EPYC), summing to 12 min.", "r²SCAN+rVV10 single point, 2 runs (3 atoms): 4 s (675 k-points) and 4 s (100 k-points) on 4 vCPUs (AMD EPYC).", "r²SCAN+rVV10 single point, 2 runs (74 atoms, 4 k-points, spin-polarised): 2.8 to 2.9 min each on 16 vCPUs (AMD EPYC).", "Together these used 7.1 vCPU-hours.", "Its runs, timed or not, include those on the perfect crystal, but not any shared ones behind its element's energy."]}}